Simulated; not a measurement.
{"property": "migration barrier, by several methods", "host": "ZnS", "host_structure": "zinc-blende", "defect": "interstitial Si", "charge": 4, "unpaired_electrons": 0, "definition": "The highest point of the lowest path that was found on which the guest can travel without end in at least one direction, counted from the defect's lowest form (a form is a relaxed local minimum), at a fixed charge and spin. As for diffusion in equilibrium, the path needn't pass through that form, though a guest that starts there has to get out of it first. The guest may take a host atom's site while that atom stays beside it (within 3.3 Å for the lowest form, unless the path has a lower one, and about 4.7 Å on the way, or 0.3 Å more in the larger cell). It leaves out the energy to form the defect, and any trapping at others. That path is r²SCAN's, for travel in all three dimensions. A rough first look in r²SCAN tried the charges +4, +2 and 0. This one was taken as the lowest of those over part of the gap. It needn't be the stable one at a given Fermi level.", "in_every_method": "The structures are r²SCAN's, in fixed supercells on the host's r²SCAN lattice, and the other methods' values are at those. A method shares the doubts of those that it builds on. There is no zero-point, thermal or spin–orbit term, and the two functionals have no added dispersion term. The values are for supercells with no spin polarisation, and a state with opposite moments on two parts of the defect can be lower. A charged cell has a uniform background, and no correction, which would nearly cancel in a barrier.", "check_against_measurements": "Only the two functionals were set against measurements of anything like this defect. The search can miss a lower form or path, which no later method would mend, and a measured barrier can include trapping or be along a harder direction.", "methods": [{"method": "r²SCAN", "program": "dft", "how": "Plane-wave PAW DFT, on the host's r²SCAN lattice, with the supercell fixed and all atoms free. Forms were relaxed from many starts and joined by climbing-image elastic bands, in r²SCAN at 420 eV, in 64 sites with 2×2×2 k-points. The search then went on from its low forms and hops in 216 sites with one mean-value k-point. In all it took 117 relaxations and 89 bands in r²SCAN. r²SCAN's barrier is from single points on the deciding structures, at 520 eV with 2×2×2 k-points. Those runs were made earlier, and aren't among the times below.", "known_error": "It missed 10 loosely measured barriers of interstitials, most in nitrides, by 0.43 eV on average (at worst 1.15 too low).", "doubts": ["Some of these results are doubtful; see the notes after them."], "barrier_eV": 2.24, "notes_on_the_results": {"doubts": ["In r²SCAN a form with the displaced host atom further from the guest, or the host further rearranged, lies up to 0.5 eV below the lowest compact form. It isn't the zero here, so the barrier may be too low by that much, or the defect may break up before it travels."]}}, {"method": "HSE06", "program": "dft", "how": "r²SCAN's value, plus the change from r²SCAN to HSE06 in self-consistent single points, in 64 sites at 520 eV with 2×2×2 k-points.", "known_error": "With its own structures it did about as well as r²SCAN on those.", "barrier_eV": 2.35}, {"method": "RPA+ on r²SCAN's orbitals", "program": "dft", "how": "r²SCAN's value, plus the change from r²SCAN to exact exchange with random-phase correlation and a local short-range correction, evaluated once on r²SCAN's orbitals. That is for the whole cell of 64 sites at 500 eV, without the cores' correlation, at the one k-point (½, ½, 0).", "known_error": "It wasn't checked on this sort of defect, and was no nearer than r²SCAN to other guests' measured barriers. Another k-point moved its change by up to 0.24 eV in a test with a small gap, and by 0.03 or less in four others.", "barrier_eV": 2.42, "each_run_with_its_scf": ["17.1 minutes on 32 vCPUs, with 18 GiB", "10.4 minutes on 32 vCPUs, with 18 GiB"]}, {"method": "RPA+ on HSE06's orbitals", "program": "dft", "how": "HSE06's value, plus the change from HSE06 to exact exchange with random-phase correlation and a local short-range correction, evaluated once on HSE06's orbitals. That is for the whole cell of 64 sites at 500 eV, without the cores' correlation, at the one k-point (½, ½, 0).", "known_error": "It wasn't checked on this sort of defect, and was no nearer than r²SCAN to other guests' measured barriers. Other k-points moved its change by up to 0.05 eV in five hops in Si and Ge.", "barrier_eV": 2.42, "each_run_with_its_scf": ["18.0 minutes on 32 vCPUs, with 24 GiB", "20.6 minutes on 32 vCPUs, with 24 GiB"]}, {"method": "CCSD(T) embedded in RPA+", "program": "dft", "how": "The value in RPA+ on HSE06's orbitals, plus the change when coupled cluster with singles, doubles and perturbative triples replaces it for 66 electrons on and around 1 Si, 1 Zn and 7 S, in the same cell and at the same k-point. It keeps about 8 to 11 virtual natural orbitals for each occupied one, with an MP2 correction for more. The rest of the crystal stays in RPA+.", "known_error": "It wasn't checked on this sort of defect, and was no nearer than r²SCAN to other guests' measured barriers. A larger region or more virtual orbitals moved it by up to 0.03 eV in five simple closed-shell hops.", "barrier_eV": 2.48, "each_run_with_its_scf_and_rpa": ["62.8 minutes on 32 vCPUs, with 39 GiB", "70.8 minutes on 32 vCPUs, with 39 GiB"]}], "warnings_in_those_runs": {"correlation_precision": "With these settings, the correlated method runs partly below double precision."}, "structures": {"about": "r²SCAN's places in the smaller cell, in Å, of the atoms near the change, at the minimum and then at the saddle, where like atoms are paired by nearness. The saddle needn't lie beside the minimum, so the arrows needn't show a single hop, and an atom's periodic image may be nearer to the guest than the place that is shown. A star marks CCSD(T)'s region.", "unit_cell_ang": [[5.389, 0.0, 0.0], [0.0, 5.389, 0.0], [0.0, 0.0, 5.389]], "supercell_ang": [[0.0, -10.778, 0.0], [-10.778, 0.0, 0.0], [0.0, 0.0, -10.778]], "atoms": ["Si* 0.00 0.00 0.00 → -0.61 1.46 0.52", "Zn* 0.01 -2.94 0.01 → 0.76 -0.93 0.32", "S* -1.27 1.19 -1.27 → -1.38 1.28 -1.40", "S* 1.27 1.19 1.27 → 1.36 1.17 1.21", "S* -1.38 3.91 1.39 → -1.22 3.37 1.22", "S* 1.23 -1.32 -1.22 → 1.55 -1.69 -1.53", "S* -1.22 -1.33 1.23 → -1.30 -1.08 1.27", "S* 1.36 -4.20 1.36 → 1.28 -4.14 1.36", "S* -1.35 -4.20 -1.35 → -1.37 -4.17 -1.26", "Zn 0.00 -5.74 0.00 → 0.11 -5.46 -0.11", "Zn -2.74 2.60 0.08 → -3.13 2.50 -0.13", "Zn -2.92 -2.90 -0.13 → -2.67 -2.71 -0.01", "Zn 2.94 -2.91 0.15 → 2.80 -3.01 -0.04", "Zn 0.14 -2.91 2.94 → 0.00 -2.78 2.74", "Zn -0.13 -2.90 -2.93 → -0.03 -2.94 -2.70", "Zn -0.07 2.60 2.74 → -0.12 2.68 3.20"]}, "run_times": ["r²SCAN single point, in the DFT code, 2 runs (65 atoms): 20 to 21 s each on 16 vCPUs (AMD EPYC).", "HSE06 single point, in the DFT code, 2 runs (65 atoms): 103 to 107 s each on 16 vCPUs (AMD EPYC).", "RPA+ single point on r²SCAN's orbitals, in the DFT code, 2 runs (65 atoms): 627 to 1,025 s each on 32 vCPUs (AMD EPYC).", "RPA+ single point on HSE06's orbitals, in the DFT code, 2 runs (65 atoms): 1,081 to 1,236 s each on 32 vCPUs (AMD EPYC).", "CCSD(T) within RPA+ single point on HSE06's orbitals, in the DFT code, 2 runs (65 atoms): 3,769 to 4,251 s each on 32 vCPUs (AMD EPYC)."]}